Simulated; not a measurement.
{"formula": "Sc2Co", "space_group": "I4/mcm", "property": "relaxed structure and ground state", "method": {"name": "PBE", "program": "dft", "in_general": "The crystal is relaxed with density functional theory in a plane-wave PAW code, using PBE, a GGA functional, with spin. DFT starts from a learned potential's guess (PET-MAD or PET-OMat) where that lies near the starting structure, and from the starting structure too where the guess goes far. A few collinear magnetic orders are tried wherever a moment survives, and the relaxation keeps the starting symmetry unless such an order lowers it. All this is at 0 K, for perfectly ordered crystals, without zero-point energy, spin–orbit coupling, a Hubbard U or long-range dispersion forces."}, "structure": {"cell": {"a": 6.299, "c": 5.634}, "sites": [["Sc", "8h", 0.178, 0.678, 0], ["Co", "4a", 0, 0, 0.25]], "relaxed_in": "PBE", "starting_structure": "a measured one from the Crystallography Open Database", "before_relaxation": {"space_group": "I4/mcm", "cell": {"a": 6.377, "c": 5.618}, "sites": [["Sc", "8h", 0.1744, 0.6744, 0], ["Co", "4a", 0, 0, 0.25]]}}, "values": {"volume_Å3_per_atom": 18.63, "density_g_per_cm3": 4.42, "formation_energy_eV_per_atom": -0.256, "band_gap_eV": 0.0, "magnetic_order": "none"}, "measured": ["Measured at an unlisted temperature: a = 6.377 Å and c = 5.618 Å (Havinga et al., Journal of the Less-Common Metals 27, 169, 1972; COD 1524513). The relaxed volume is 2.1% smaller. In the measured cell, the relaxed fractional coordinates put every atom within 0.04 Å of its measured place."], "notes_on_the_results": {"notes": ["Relaxed Sc₂Co: space group I4/mcm, 6 atoms in the primitive cell, 18.63 Å³ per atom, 4.42 g/cm³", "Neighbours: Sc has 4 Co at 2.71 Å and 11 Sc at 3.10 to 3.60 Å. Co has 8 Sc at 2.71 Å and 2 Co at 2.82 Å.", "Formation energy: −0.256 eV per atom, from hcp Sc (space group P6_3/mmc) and ferromagnetic hcp Co (space group P6_3/mmc).", "Magnetism: no moments. No lower state came from starting with parallel or opposed spins.", "Band gap (PBE): none, so it is a metal. The density of states at the Fermi level, averaged over about 0.1 eV, is 1.23 per eV per atom."]}, "run_times": {"this_calculation": ["PBE single point, 17 runs: from 5 s (6 atoms, 5×5×5 k-mesh, spin-polarised) to 35 s (12 atoms, 144 k-points, spin-polarised, light settings) on 4 vCPUs, summing to 3.9 min.", "PBE single point (12 atoms, 180 k-points, spin-polarised, light settings): 12 s on 16 vCPUs (AMD EPYC).", "PBE relaxation (6 atoms, 7×7×7 k-mesh, 5 steps): 6 s on 4 vCPUs (AMD EPYC).", "PBE single point with band energies (6 atoms, 8×8×8 k-mesh, bands at 197 k-points): 19 s on 4 vCPUs (Intel Xeon).", "Together these used 20 vCPU-minutes."]}}